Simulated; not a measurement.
{"formula": "Y3ScAl8", "space_group": "P3m1", "property": "electric field gradients and quadrupole couplings", "method": {"name": "r²SCAN", "program": "dft", "known_error": "In our tests on 74 crystals, 83 quadrupole couplings of various elements lay typically 10% from the measured ones, and within 25% four times in five, though small ones can be far off."}, "notes": ["The gradients are for atoms at rest. Vzz is the tensor's principal value of largest size. A coupling is the size of eQVzz/h, for the isotope's tabulated quadrupole moment Q (Stone, IAEA, INDC(NDS)-0833, 2021). A site's number counts its element's sites in the structure's order."], "caution": "Some of these results are doubtful; see the notes after them.", "values": {"sites": {"Y1": {"Vzz_1e21_V_per_m2": -0.31, "asymmetry": 0.0}, "Y2": {"Vzz_1e21_V_per_m2": -0.53, "asymmetry": 0.0}, "Y3": {"Vzz_1e21_V_per_m2": -1.19, "asymmetry": 0.0}, "Sc": {"Vzz_1e21_V_per_m2": -0.3, "asymmetry": 0.0, "isotope": "45Sc", "quadrupole_coupling_size_MHz": 1.58, "highest_NQR_line_MHz": 0.339}, "Al1": {"Vzz_1e21_V_per_m2": 2.06, "asymmetry": 0.0, "Vzz_axis": "along c", "isotope": "27Al", "quadrupole_coupling_size_MHz": 7.31, "highest_NQR_line_MHz": 2.19}, "Al2": {"Vzz_1e21_V_per_m2": 1.5, "asymmetry": 0.0, "Vzz_axis": "along c", "isotope": "27Al", "quadrupole_coupling_size_MHz": 5.31, "highest_NQR_line_MHz": 1.59}, "Al3": {"Vzz_1e21_V_per_m2": -0.97, "asymmetry": 0.74, "Vzz_axis": "at right angles to c", "isotope": "27Al", "quadrupole_coupling_size_MHz": 3.45, "highest_NQR_line_MHz": 0.953}, "Al4": {"Vzz_1e21_V_per_m2": 0.71, "asymmetry": 0.18, "Vzz_axis": "at right angles to c", "isotope": "27Al", "quadrupole_coupling_size_MHz": 2.5, "highest_NQR_line_MHz": 0.745}}}, "structure": {"cell": {"a": 5.479, "c": 9.08}, "sites": [["Y", "1a", 0, 0, 0], ["Y", "1a", 0, 0, 0.3674], ["Y", "1b", "1/3", "2/3", 0.5048], ["Sc", "1b", "1/3", "2/3", 0.8678], ["Al", "1c", "2/3", "1/3", 0.4372], ["Al", "1c", "2/3", "1/3", 0.9347], ["Al", "3d", 0.4963, 0.5037, 0.1825], ["Al", "3d", 0.8368, 0.1632, 0.6894]], "relaxed_in": "r²SCAN", "starting_structure": "a calculated one from the Alexandria database"}, "ground_state": {"method": "r²SCAN", "program": "dft", "energy_above_hull_meV_per_atom": 20, "magnetic_order": "none"}, "notes_on_the_results": {"notes": ["By Löwdin's projections, Al1's p orbital along the axis of Vzz holds 0.61 electrons, and the two across it 0.83 each on average; Al2's p orbital along the axis of Vzz holds 0.64 electrons, and the two across it 0.85 each on average; Al3's p orbital along the axis of Vzz holds 0.85 electrons, and the two across it 0.75 each on average. These counts move charge from anions to cations, so they compare only between sites with like neighbours, and to about 0.03 electron. In our tests such counts followed large changes of a gradient, but not always those of about 10%.", "At Y1, Y2, Y3 and Sc, a coarser mesh of k-points may change the gradient by up to a quarter, or by 0.04 × 10²¹ V/m² where it is small.", "The remaining notes are on the crystal's structure and ground state.", "Another structure of this formula, one from Alexandria in space group R3m, lies 13 meV per atom below the crystal."]}, "run_times": {"this_property": ["r²SCAN single point with electric field gradients (12 atoms, 972 k-points): 10 s on 16 vCPUs (AMD EPYC).", "r²SCAN single point with electric field gradients (12 atoms, 450 k-points): 16 s on 4 vCPUs (AMD EPYC).", "r²SCAN single point (12 atoms, 450 k-points): 23 s on 4 vCPUs (AMD EPYC).", "Together these used 5.3 vCPU-minutes."]}}